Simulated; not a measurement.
{"formula": "Zr6CuSn2", "space_group": "P-62m", "property": "Bader charges", "method": {"name": "r²SCAN, with Bader's analysis of the density", "program": "our DFT code", "known_error": "In our tests on over 100 crystals, our DFT code's and VASP's mean charges of an element differed by 0.01 e in the median, and by about 0.3 e at most, in perchlorates, where our DFT code's match a calculation with all the electrons."}, "notes": ["A Bader charge is not an oxidation state: in a salt it's usually smaller, and in an alloy it also counts how the atoms share the space.", "Our own script averages the atoms' charges, and gives any maximum of the density on a bond between two like atoms of a non-metal or metalloid to those atoms.", "Electrons between the atoms, as in an electride, count as an atom's unless the density has a maximum there.", "The values leave out spin–orbit coupling."], "values": {"mean_charges_e": {"Zr": 0.95, "Cu": -2.06, "Sn": -1.83}, "mean_basin_volumes_Å3": {"Zr": 18.7, "Cu": 22.5, "Sn": 30.7}}, "structure": {"cell": {"a": 7.834, "c": 3.696}, "sites": [["Zr", "3f", 0.3989, 0, 0], ["Zr", "3g", 0.754, 0, 0.5], ["Cu", "1a", 0, 0, 0], ["Sn", "2d", "1/3", "2/3", 0.5]], "relaxed_in": "r²SCAN", "starting_structure": "a calculated one from the Alexandria database"}, "ground_state": {"method": "r²SCAN", "program": "our DFT code", "energy_above_hull_meV_per_atom": 12, "magnetic_order": "none"}, "run_times": {"this_property": ["Our DFT code, r²SCAN single point with Bader charges (9 atoms, 637 k-points): 50 s on 4 vCPUs (AMD EPYC)."]}}